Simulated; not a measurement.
{"formula": "Mo2Rh5Pt2", "space_group": "C2/m", "property": "relaxed structure and formation energy", "method": {"name": "r²SCAN", "program": "dft", "known_error": "On alloys and other crystals with few anions or none in our tests, it missed measured formation enthalpies by 0.05 eV per atom and volumes by 1.5% on average. Its competing phases and elements may have used any of our builds. Put on one zero, their energies agreed within 0.13 meV per atom in nine of ten, but about one magnetic run in fifty ended in another state."}, "notes": ["A learned potential took the relaxation's first steps, and DFT finished it. No distortion of lower symmetry was looked for, except any that an order of spins or orbitals brings, so the crystal may be unstable against one.", "The values with spin–orbit coupling rest on a further run, with no atom moved. All the others leave it out.", "The hull is built from a list of measured and predicted phases of these elements, in the same method. Most of those were relaxed by a learned potential and then loosely by DFT, which in a few left the potential's cell as it was.", "In our tests the cohesive energies of 22 transition metals missed by 0.4 eV per atom on average, and a compound carries its elements' errors in proportion.", "The states at the Fermi level are averaged over about 0.1 eV.", "A label such as Rh1 counts that element's sites, in the structure's order.", "The formation energy is relative to bcc Mo, fcc Rh and fcc Pt.", "Our list of phases has no other structure of this formula, so none was compared."], "structure": {"cell": {"a": 8.635, "b": 3.84, "c": 8.248, "beta": 107.92}, "sites": [["Mo", "4i", 0.3455, 0, 0.1237], ["Rh", "2a", 0, 0, 0], ["Rh", "4i", 0.0045, 0, 0.6729], ["Rh", "4i", 0.3314, 0, 0.796], ["Pt", "4i", 0.3285, 0, 0.4392]], "relaxed_in": "r²SCAN", "before_relaxation": {"source": "a calculated one from the Alexandria database", "space_group": "C2/m", "cell": {"a": 8.706, "b": 3.876, "c": 8.313, "beta": 108.03}, "sites": [["Mo", "4i", 0.3424, 0, 0.1213], ["Rh", "2a", 0, 0, 0], ["Rh", "4i", 0.0045, 0, 0.6715], ["Rh", "4i", 0.3326, 0, 0.7946], ["Pt", "4i", 0.3287, 0, 0.4392]]}}, "values": {"formation_energy_eV_per_atom": -0.199, "energy_above_hull_meV_per_atom": 69, "cohesive_energy_eV_per_atom": 5.74, "band_gap_eV": 0.0, "states_at_fermi_level_per_eV_per_atom": 0.85, "unenhanced_sommerfeld_coefficient_mJ_per_K2_per_mol_of_atoms": 2.01, "density_g_per_cm3": 14.0, "volume_Å3_per_atom": 14.46, "magnetic_order": "none", "formation_energy_with_spin_orbit_eV_per_atom": -0.196, "band_gap_with_spin_orbit_eV": 0.0, "states_at_fermi_level_with_spin_orbit_per_eV_per_atom": 0.83, "dimensions_of_bonding": 3, "is_polar": false, "nearest_neighbours_Å": {"Mo–Rh": 2.62, "Mo–Pt": 2.65, "Rh–Rh": 2.67}, "neighbours": {"Mo": "9 Rh at 2.62 to 2.84 Å, 1 Pt at 2.65 Å and 2 Mo at 2.92 Å [cuboctahedron]", "Rh1": "6 Rh (4 at 2.67 and 2 at 2.71 Å) and 6 Mo (4 at 2.71 and 2 at 2.84 Å) [cuboctahedron]", "Rh2": "2 Mo at 2.62 Å, 5 Rh at 2.69 to 2.83 Å and 5 Pt (2 at 2.73, 1 at 2.74 and 2 at 2.81 Å) [cuboctahedron]", "Rh3": "4 Mo (3 at 2.66 and 1 at 2.67 Å), 5 Rh (2 at 2.67, 1 at 2.69 and 2 at 2.81 Å) and 3 Pt (2 at 2.78 and 1 at 2.94 Å) [cuboctahedron]", "Pt": "1 Mo at 2.65 Å, 3 Pt (2 at 2.71 and 1 at 2.82 Å) and 8 Rh at 2.73 to 2.94 Å [cuboctahedron]"}, "lowest_mixture_of_other_formulas": [{"formula": "MoRh3", "space_group": "P6_3/mmc", "share_of_atoms": 0.444, "formation_energy_eV_per_atom": -0.262, "structure_is_from": "the Materials Project"}, {"formula": "MoRh6Pt2", "space_group": "Fmm2", "share_of_atoms": 0.333, "formation_energy_eV_per_atom": -0.197, "structure_is_from": "our own calculations"}, {"formula": "MoPt2", "space_group": "Immm", "share_of_atoms": 0.222, "formation_energy_eV_per_atom": -0.387, "structure_is_from": "the Materials Project"}], "energy_above_that_mixture_meV_per_atom": 69}, "notes_on_the_results": {"notes": ["No lower state came from starting with parallel or opposed spins."]}, "run_times": {"relaxation_and_ground_state": ["The learned potential PET-MAD, first guess at the structure, which DFT may not use (9 atoms): 14 s on 4 vCPUs (AMD EPYC).", "r²SCAN single point, 17 runs (9 atoms): from 10 s (72 k-points, spin-polarised) to 40 s (240 k-points, spin-polarised, light settings) on 4 vCPUs (Intel Xeon), summing to 7.3 min.", "r²SCAN single point, 3 runs: from 9 s (9 atoms, 675 k-points) to 21 s (18 atoms, 160 k-points, spin-polarised, light settings) on 16 vCPUs (AMD EPYC), summing to 42 s.", "r²SCAN relaxation (9 atoms, 300 k-points, 7 steps): 14 s on 16 vCPUs (AMD EPYC).", "r²SCAN single point with band energies (9 atoms, 320 k-points, bands at 467 k-points): 13 s on 16 vCPUs (AMD EPYC).", "r²SCAN single point with density of states (9 atoms, 144 k-points, 1,152-point k-mesh for the density of states): 30 s on 16 vCPUs (Intel Xeon).", "r²SCAN+SOC single point with density of states (9 atoms, 144 k-points, 1,152-point k-mesh for the density of states): 36 s on 16 vCPUs (Intel Xeon).", "Together these used 66 vCPU-minutes."]}}